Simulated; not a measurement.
{"formula": "NaUCl6", "space_group": "C2/m", "property": "orbital make-up of the electronic states", "method": {"name": "r²SCAN+rVV10, with Löwdin's projections of the states", "program": "our DFT code", "known_error": "In our tests on 61 crystals, our DFT code and VASP agreed within 0.05 eV on a centre and 1 point on a share nine times in ten, but another choice of orbitals often changes a share by 10 to 60% of itself, and typically moves a centre by 0.1 eV, or by 0.3 for an early metal's d and 0.7 for a metal's p."}, "notes": ["Our DFT code projects the states on free atoms' orbitals, made orthogonal by Löwdin's method, and our own script averages over energy, so counts and shares are approximate.", "A shell's centre is the mean energy of the middle 80% of its filled states, over all its element's atoms, and its marks are the means around their 10% and 90% points. Its count includes its share of the bonds, so a formally empty shell has one too.", "Energies are from the valence-band top, and states are counted down to −12 eV, or −17 for U 6d and Cl 3p. A shell may have gaps between its marks, so its centre is a mean and needn't be a level. Weight in a distant band can pull a mark far out, and the centre too.", "In reality the 5f states of U are much changed by spin–orbit coupling and by correlation, which are left out, so their figures are only a rough guide.", "The shares of the highest filled and the lowest empty state are means over any states that are degenerate with them. Those within 0.3 eV can differ, since a flatter band nearby can outweigh that state.", "The rest of the states lies in shells that aren't named, such as most elements' outer s, or in no orbital, as between the atoms. Most metals' empty p shells aren't projected on, so their neighbours' counts and shares take in part of that weight.", "The d shell of U is wide enough to take in part of the neighbours' states, so its weight in the filled states can be too high.", "The remaining notes are on the crystal's structure and ground state.", "A partly filled 5f shell has several states in r²SCAN, and a calculation can end in one that is up to 0.1 eV per atom above the lowest, with another gap and another ranking of the magnetic orders. In our tests against measurement, r²SCAN bound uranium's fluorides and chlorides too strongly, by 0.06 to 0.24 eV per atom, and most at its highest valences.", "The ground state's moments on uranium are the spins alone, without the orbital moments that spin–orbit coupling brings. The real moments on uranium, and their order, may be quite different, or they may vanish.", "r²SCAN puts the filled 5f levels of uranium too high and the empty ones too low, so the real gap may be much wider than r²SCAN's, as it was by 1.5 to 2 eV in our tests of three dioxides.", "With spin–orbit coupling a gap in r²SCAN+rVV10 is usually too narrow, so it needn't be nearer the real one than the gap without.", "r²SCAN+rVV10 can choose the wrong magnetic order, or give one to a crystal that really has none."], "caution": "The crystal's structure or ground state is in some doubt; see the notes after the results.", "structure": {"cell": {"a": 6.677, "b": 10.867, "c": 6.531, "beta": 106.51}, "sites": [["Na", "2a", 0, 0, 0], ["U", "2d", 0, 0.5, 0.5], ["Cl", "4i", 0.2483, 0, 0.7237], ["Cl", "8j", 0.2174, 0.3371, 0.7407]], "relaxed_in": "r²SCAN+rVV10", "starting_structure": "a calculated one from the Open Quantum Materials Database"}, "values": {"filled_shells": {"U 6d": {"electrons_per_atom": 2.5, "centre_eV": null, "lower_mark_eV": null, "upper_mark_eV": -2.5}, "U 5f": {"electrons_per_atom": 2.7, "centre_eV": -1.27, "lower_mark_eV": -2.4, "upper_mark_eV": 0.0}, "Cl 3p": {"electrons_per_atom": 5.3, "centre_eV": -2.19, "lower_mark_eV": -3.4, "upper_mark_eV": -1.2}}, "shares_within_0.3_eV_of_the_valence_band_top_percent": {"U 5f": 99}, "shares_within_0.3_eV_of_the_conduction_band_bottom_percent": {"U 5f": 80, "Cl 3p": 17, "the rest": 2}, "shares_of_the_highest_filled_state_percent": {"U 5f": 99}, "shares_of_the_lowest_empty_state_percent": {"U 5f": 80, "Cl 3p": 16, "the rest": 4}, "other_spins_edge_below_the_valence_band_top_eV": 1.04, "other_spins_edge_above_the_conduction_band_bottom_eV": 0.28, "top_and_bottom_have_opposite_spins": false}, "ground_state": {"method": "r²SCAN+rVV10", "program": "our DFT code", "energy_above_hull_meV_per_atom": 0, "magnetic_order": "ferromagnetic", "kind_of_order_is_decided_in_this_method": false}, "notes_on_the_results": {"notes": ["Part of U 6d lies far down, among the s bands, which pull its lower mark down to −14.6 eV, and can pull its centre too, which comes out at −5.41 eV, so neither is given as a value.", "The remaining notes are on the crystal's structure and ground state.", "The magnetic order is undecided, since the lowest states are too close to rank with confidence.", "The gap depends on the order: in r²SCAN+rVV10 and on the same k-points, another state, with opposed spins and no net moment, has a gap that is 0.10 eV wider."]}, "run_times": {"this_property": ["Our DFT code, r²SCAN+rVV10 single point with density of states (8 atoms, 100 k-points, 900-point k-mesh for the density of states, spin-polarised): 47 s on 16 vCPUs (Intel Xeon)."]}}